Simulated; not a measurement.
{"formula": "Mo", "space_group": "Im-3m", "property": "dilute substitutional solute", "of": {"solute": "Ga"}, "method": {"name": "r²SCAN supercell, relaxed in a fixed cell and corrected for its strain", "program": "dft", "known_error": "In pure non-magnetic metals, plain r²SCAN missed 22 measured heats of solution by 0.13 eV on average and up to 0.5, 32 changes of volume by 0.6 Å³ and up to 3.8, with transition metals' the worst, and 18 bindings with a vacancy by 0.07 eV and up to 0.2, and all three heats at saturation were 0.3 to 0.7 eV too high."}, "notes": ["One atom of Ga took the place of one of Mo in a supercell of 54 atoms that repeats every 9.5 Å, and the atoms were relaxed in the fixed cell.", "No site between the atoms was calculated. Each relaxation kept its starting symmetry, so a lower form with less would have been missed. Zero-point motion and the entropy of vibrations are left out."], "values": {"replaces": "Mo", "heat_of_solution_from_its_element_eV": -0.19, "heat_of_solution_at_saturation_eV": 0.56, "change_of_volume_Å3_per_solute_atom": -1.4, "strongest_binding_with_a_neighbouring_vacancy_eV": 0.2}, "structure": {"cell": {"a": 3.151}, "sites": [["Mo", "2a", 0, 0, 0]], "relaxed_in": "r²SCAN", "starting_structure": "a measured one from the Crystallography Open Database"}, "ground_state": {"method": "r²SCAN", "program": "dft", "energy_above_hull_meV_per_atom": 0, "magnetic_order": "none"}, "notes_on_the_results": {"notes": ["Its heat of solution is −0.19 eV, counted from α-Ga (space group Cmce), so dissolving it gives off heat. At saturation the heat is 0.56 eV, with a chemical potential, counted from the element at 0 K, of −0.75 eV for Ga, in equilibrium with solid Mo₃Ga from the Materials Project. The higher that is, the less dissolves.", "Relaxing moves the nearest atoms: 14 Mo by 0.01 Å outwards on average. By the cell's stress and the host's bulk modulus, each atom of Ga would shrink the crystal by 1.4 Å³, or 9% of a mean atom's volume. No moment was put on the solute.", "Its binding energy with a vacancy of Mo at 2.73 Å is 0.20 eV, so they attract. There the Ga moves 0.18 Å towards the empty site. With other neighbours it is −0.20 eV for Mo at 3.15 Å. Each is counted from the solute and the vacancy in cells of their own, with every cell corrected for its strain."]}, "run_times": {"this_property": ["Choice of a supercell: 3 s on 16 vCPUs (Intel Xeon).", "r²SCAN single point, 3 runs (1 atom, 24×24×24 k-mesh): 4 to 5 s each on 4 vCPUs (AMD EPYC), summing to 14 s.", "r²SCAN single point, 8 runs: from 22 s (54 atoms, 3×3×3 k-mesh, spin-polarised) to 2.3 min (53 atoms, 256 k-points) on 16 vCPUs (AMD EPYC), summing to 8.2 min.", "r²SCAN relaxation in a fixed cell, 8 runs (3×3×3 k-mesh): from 13 s (53 atoms, 5 steps) to 49 s (53 atoms, 6 steps) on 16 vCPUs (AMD EPYC), summing to 3.8 min.", "Together these used 3.2 vCPU-hours.", "Its runs, timed or not, include those on the perfect crystal, but not any shared ones behind its elements' energies and its competing phases."]}}